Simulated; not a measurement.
{"formula": "Zr2PdGa3", "space_group": "P6_3/mmc", "property": "optical response and colour of a metal", "method": {"name": "r²SCAN", "program": "dft", "known_error": "In our tests on 21 metals, its reflectance near 633 nm missed the measured one by 4 percentage points in the median, but by 19 to 28 in copper, TiN and AuAl₂, and in an earlier test by 38 in VN."}, "notes": ["The spectrum is that of independent particles, without local fields or spin–orbit coupling. The free electrons' damping isn't calculated, but taken as 0.1 eV. The transitions between bands are smeared by 0.1 eV, and their lifetimes, which would smooth peaks and dips, are left out.", "A reflectance is a flat surface's at normal incidence, and the colour is that of its mirror reflection in daylight. They and ε are means over polarisations. The film is free-standing and has that mean ε, and the sunlight is AM1.5G. The sphere is far smaller than the wavelength, and a value for a range is a mean over photon energy.", "These are the figures of the magnetic order that is given, and can change much with that order. The plasma energy and colour can be far off if the moments are false.", "The lowest plasmon is taken as the first energy at which ε₁ rises through zero with an ε₂ under 2, or under 5 if that zero is sharp. The strongest peak of energy loss can lie far higher. Over 8 eV ε₁ often grazes zero, so the plasmon can be many eV wide, and another zero could have counted. Its energy hasn't been tested against measurement.", "The remaining notes are on the crystal's structure and ground state.", "r²SCAN can give a metal moments that are too large, or that the real one lacks, and can choose the wrong order."], "caution": "The crystal's structure or ground state is in some doubt; see the notes after the results.", "structure": {"cell": {"a": 5.319, "c": 8.312}, "sites": [["Zr", "4f", "1/3", "2/3", 0.0701], ["Pd", "2a", 0, 0, 0], ["Ga", "6h", 0.8287, 0.6574, 0.25]], "relaxed_in": "r²SCAN", "starting_structure": "a calculated one from the Alexandria database"}, "values": {"unscreened_plasma_energy_of_free_electrons_eV": 3.36, "least_unscreened_plasma_energy_over_polarisations_eV": 2.93, "polarisation_of_plasmon_and_onset": "along c", "lowest_plasmon_eV": 16.25, "interband_onset_eV": null, "reflectance_percent": {"450 nm": 47, "550 nm": 50, "633 nm": 49, "650 nm": 49}, "permittivity_at_633_nm": {"ε1": 4.3, "ε2": 18}, "interband_ε2": {"0.5 eV": 59, "0.75 eV": 40, "1 eV": 35, "1.25 eV": 31, "1.5 eV": 22, "2 eV": 18, "3 eV": 13, "5 eV": 13}, "colour_CIELAB": {"L*": 76, "a*": -3, "b*": 3, "C*": 4}, "sunlight_absorbed_by_an_opaque_piece_percent": 45, "daylight_through_a_10_nm_film_percent": 24, "width_of_hyperbolic_range_eV": 0.0, "absorption_of_a_small_sphere_in_water_um2_per_um3": {"400 to 700 nm": 14, "700 to 1350 nm": 5.6}, "mean_interband_ε2_from_800_to_2500_nm": 36}, "ground_state": {"method": "r²SCAN", "program": "dft", "energy_above_hull_meV_per_atom": 35, "magnetic_order": "ferromagnetic", "kind_of_order_is_decided_in_this_method": false}, "notes_on_the_results": {"notes": ["The free electrons' plasma energy is 3.36 eV (2.9 across c and 4.1 along c). The plasmon is given for light polarised along c, where the crystal conducts best. That polarisation's ε₁ first rises through zero at 1.60 eV, but with an ε₂ of 17 that is too damped to count as a plasmon. The lowest zero that is sharp, or has little loss, is the plasmon at 16.25 eV.", "Up to 8 eV, the mean ε₂ of the transitions between bands has a local peak of 16 at 4.0 eV. For light polarised along c, the ε₂ of the transitions between bands is already over 1 at 0.3 eV, the lowest energy that is looked at, so no onset is given. A clear window, in which it stays under 1 just above the plasmon, is looked for only where the plasmon lies under 5 eV.", "At 633 nm, depending on the polarisation, it reflects 48% across c and 51% along c, a contrast of 3 points.", "The absorption of a small sphere of it in water has no strong, clear peak between 0.5 and 5 eV, but rises to 43 μm² per μm³ by 5 eV. The sphere's plasmon needs ε₁ near −3.5 and a small ε₂.", "From 0.59 eV to 1.39 eV, ε₁ is negative for one polarisation and positive for another, and that is the widest of several such stretches. But to count as hyperbolic it has to be larger in size than ε₂ in both, and no such range is 0.05 eV wide. Within that stretch it comes nearest at 0.80 eV, where ε is 14 + 40i across c and −26 + 43i along c.", "The remaining notes are on the crystal's structure and ground state.", "Another structure of this formula, one from Alexandria in space group Cm, lies 21 meV per atom below the crystal.", "The magnetic order is undecided, since the lowest states are too close to rank with confidence."]}, "run_times": {"this_property": ["r²SCAN single point with independent-particle optics (12 atoms, 600 k-points, 175 bands, k·p interpolation between the k-points, spin-polarised): 41 s on 16 vCPUs (AMD EPYC)."]}}